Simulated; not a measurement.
{"formula": "Ba2Ac2Te5", "space_group": "Cmce", "property": "orbital make-up of the electronic states", "method": {"name": "r²SCAN+rVV10, with Löwdin's projections of the states", "program": "our DFT code", "known_error": "In our tests on 61 crystals, our DFT code and VASP agreed within 0.05 eV on a centre and 1 point on a share nine times in ten, but another choice of orbitals often changes a share by 10 to 60% of itself, and typically moves a centre by 0.1 eV, or by 0.3 for an early metal's d and 0.7 for a metal's p."}, "notes": ["Our DFT code projects the states on free atoms' orbitals, made orthogonal by Löwdin's method, and our own script averages over energy, so counts and shares are approximate.", "A shell's centre is the mean energy of the middle 80% of its filled states, over all its element's atoms, and its marks are the means around their 10% and 90% points. Its count includes its share of the bonds, so a formally empty shell has one too.", "Energies are from the valence-band top, and states are counted down to −12 eV, or −17 for Ba 5p, Ac 6d, Te 5s and Te 5p. A shell may have gaps between its marks, so its centre is a mean and needn't be a level. Weight in a distant band can pull a mark far out, and the centre too.", "The shares of the highest filled and the lowest empty state are means over any states that are degenerate with them. Those within 0.3 eV can differ, since a flatter band nearby can outweigh that state.", "The rest of the states lies in shells that aren't named, such as most elements' outer s, or in no orbital, as between the atoms. Most metals' empty p shells aren't projected on, so their neighbours' counts and shares take in part of that weight.", "The empty d shell of Ba is projected on for the shares, and not for the counts.", "The d shells of Ba and Ac are wide enough to take in part of the neighbours' states, so their weight in the filled states can be too high.", "The f shell of Ac is empty in the free atom, so its count is mixed in from other states, and its weight in the filled states depends much on the projection.", "r²SCAN puts the empty f levels of Ac too low, so their share of the lowest empty states can be too high.", "These states are calculated without spin–orbit coupling, which would split Ba 5p and Te 5p.", "The remaining notes are on the crystal's structure and ground state.", "The gap in r²SCAN+rVV10 is typically 20 to 30% too narrow, by our tests.", "With spin–orbit coupling a gap in r²SCAN+rVV10 is usually too narrow, so it needn't be nearer the real one than the gap without."], "caution": "The crystal's structure or ground state is in some doubt; see the notes after the results.", "structure": {"cell": {"a": 16.943, "b": 9.017, "c": 9.043}, "sites": [["Ba", "8d", 0.199, 0, 0], ["Ac", "8f", 0, 0.156, 0.3433], ["Te", "4a", 0, 0, 0], ["Te", "16g", 0.1311, 0.1532, 0.6514]], "relaxed_in": "r²SCAN+rVV10", "starting_structure": "a calculated one from the Alexandria database"}, "values": {"filled_shells": {"Ba 5p": {"electrons_per_atom": 6.0, "centre_eV": -13.1, "lower_mark_eV": -13.2, "upper_mark_eV": -12.6}, "Ac 6d": {"electrons_per_atom": 2.0, "centre_eV": null, "lower_mark_eV": null, "upper_mark_eV": -0.9}, "Ac 5f": {"electrons_per_atom": 0.5, "centre_eV": -2.46, "lower_mark_eV": -9.9, "upper_mark_eV": -0.5}, "Te 5s": {"electrons_per_atom": 1.7, "centre_eV": -9.99, "lower_mark_eV": -10.8, "upper_mark_eV": -9.7}, "Te 5p": {"electrons_per_atom": 4.8, "centre_eV": -1.67, "lower_mark_eV": -3.0, "upper_mark_eV": -0.5}}, "shares_within_0.3_eV_of_the_valence_band_top_percent": {"Te 5p": 88, "Ac 5f": 4, "Ba 5d": 3, "Ac 6d": 2, "the rest": 3}, "shares_within_0.3_eV_of_the_conduction_band_bottom_percent": {"Ac 6d": 70, "Ba 5d": 13, "Te 5p": 4, "Ac 5f": 4, "Te 5s": 1, "the rest": 8}, "shares_of_the_highest_filled_state_percent": {"Te 5p": 92, "Ac 5f": 3, "Ba 5d": 1, "the rest": 3}, "shares_of_the_lowest_empty_state_percent": {"Ac 6d": 67, "Ba 5d": 16, "Ac 5f": 4, "Te 5p": 3, "the rest": 9}}, "ground_state": {"method": "r²SCAN+rVV10", "program": "our DFT code", "energy_above_hull_meV_per_atom": 0, "magnetic_order": "none"}, "notes_on_the_results": {"notes": ["Part of Ac 6d lies far down, among the s bands, which pull its lower mark down to −10.0 eV, and can pull its centre too, which comes out at −3.05 eV, so neither is given as a value.", "The highest energy at which Ba 5p holds most of the states is −12.96 eV, and the next band begins 2.05 eV above that.", "The remaining notes are on the crystal's structure and ground state.", "The ground state's band edges weren't searched for again with spin–orbit coupling, so its gap with that may be too wide."]}, "run_times": {"this_property": ["Our DFT code, r²SCAN+rVV10 single point with density of states, 2 runs (18 atoms, 48 k-points, 294-point k-mesh for the density of states): 63 to 71 s each on 16 vCPUs (AMD EPYC).", "Of these, the runs added for the analysis of the shells (methods run: r²SCAN+rVV10) used 17 vCPU-minutes.", "Of these, the runs added for the analysis of the band edges (methods run: r²SCAN+rVV10) used 19 vCPU-minutes.", "A calculation may also rest on runs that weren't added for it."]}}